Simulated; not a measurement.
{"formula": "CsNa4Br5", "space_group": "C2/m", "property": "refractive index and optical absorption", "method": {"name": "r²SCAN+rVV10 by independent particles, moved to HSE06's gap, without excitons, local fields, phonons or spin–orbit coupling", "program": "dft", "known_error": "In our tests on 54 crystals with direct gaps over 1.2 eV, it missed the refractive index measured below the gap by 3% on average, while Abbe numbers were about a quarter too high, and absorption near the edge was often only half the measured."}, "notes": ["The onsets rest on HSE06's gap, which is too narrow in such halides, and leave out excitons, which lower a real edge and so take back part of that error. In our tests on five, that gap lay from 1.5 eV under the measured edge of absorption to 0.3 above it.", "The remaining notes are on the crystal's structure and ground state.", "The gap of a halide in r²SCAN+rVV10 is typically 25 to 35% too narrow, by our tests."], "caution": "Some of these results are doubtful; see the notes after them.", "values": {"refractive_index_at_long_wavelengths": 1.67, "electronic_permittivity": 2.79, "refractive_index_at_589_nm": 1.7, "refractive_index_at_589_nm_by_polarisation": {"nearly perpendicular to the bc plane": 1.69, "along b": 1.69, "at 10° from c": 1.71}, "birefringence_at_long_wavelengths": 0.015, "birefringence_at_589_nm": 0.017, "abbe_number": 36, "onset_of_direct_absorption_at_1_per_μm_eV": 5.25, "onset_above_band_gap_eV": 0.04, "onset_of_direct_absorption_at_10_per_μm_eV": 6.35, "direct_absorption_at_589_nm_per_μm": 0, "efficiency_of_an_ideal_solar_cell_0.5_μm_thick_by_direct_absorption_percent": 0.0}, "structure": {"cell": {"a": 14.057, "b": 4.269, "c": 11.438, "beta": 118.1}, "sites": [["Cs", "2a", 0, 0, 0], ["Na", "4i", 0.1878, 0, 0.7551], ["Na", "4i", 0.4039, 0, 0.5951], ["Br", "2c", 0, 0, 0.5], ["Br", "4i", 0.2074, 0, 0.3288], ["Br", "4i", 0.3903, 0, 0.1462]], "relaxed_in": "r²SCAN+rVV10", "starting_structure": "a calculated one from the Alexandria database"}, "ground_state": {"method": "r²SCAN+rVV10", "program": "dft", "energy_above_hull_meV_per_atom": 54, "magnetic_order": "none"}, "notes_on_the_results": {"notes": ["Every transition is moved up by 0.60 eV, which makes the least direct gap 5.21 eV, as in HSE06. That is also its band gap.", "The transition across r²SCAN+rVV10's least direct gap, at Γ, is allowed: its Kane energy 2|p|²/m is 3.22 eV, as a mean over polarisations. That is summed over the 2 transitions within about 0.03 eV of the lowest. Another strong transition lies only 0.05 eV higher, and isn't counted.", "The polarisations' onsets lie close together: their spread, from where one reaches 1 per μm to where all do, is 0.02 eV.", "Up to 12 eV, the mean ε₂, smoothed by 0.1 eV, has peaks of 3.8 at 7.9 eV and 4.7 at 10.0 eV.", "Spin–orbit coupling, which is left out, narrows the least direct gap by 0.17 eV, and may move the onsets by as much."]}, "run_times": {"this_property": ["HSE06 single point with band energies (10 atoms, 24 k-points, bands at 3 k-points): 12 s on 16 vCPUs (Intel Xeon).", "r²SCAN+rVV10 single point with independent-particle optics (10 atoms, 81 k-points, 94 bands, k·p interpolation between the k-points): 57 s on 4 vCPUs (Intel Xeon).", "r²SCAN+rVV10 single point with independent-particle optics (10 atoms, 81 k-points, 1 k-point for the optics, 30 empty bands): 34 s on 4 vCPUs (Intel Xeon).", "Together these used 9.3 vCPU-minutes."]}}